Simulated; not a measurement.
{"formula": "BaReH9", "space_group": "P6_3/mmc", "property": "surface energy and band edges", "of": {"face": "(1 1 -2 4)", "termination": "half a plane of H, with H at 0.61 Å, half a plane of H at 0.71 Å, half a plane of H at 1.42 Å and BaReH at 1.59 Å beneath it as cut"}, "method": {"name": "r²SCAN on a slab, with HSE06 for the band edges that are marked so", "program": "dft", "known_error": "In our tests on ten faces, ionisation energies were on average 0.4 eV off in HSE06 and 0.8 in r²SCAN, and up to 1.1 and 1.7 too low (MgO), and seven faces' affinities 0.3 and 0.4 eV off on average, and up to 0.9 and 1.2; the surface energy is untested."}, "notes": ["The cut isn't flat, but goes round some atoms.", "The cut breaks 28.1 Ba–H (2.77 to 2.89 Å) bonds per nm², for the two new faces together.", "The slab is bare and stoichiometric. A learned potential (PET-OMat) chose its cut and starting positions, from which r²SCAN relaxed it, with its middle held. A reconstruction may have been missed.", "The remaining notes are on the crystal's structure and ground state.", "The gap in r²SCAN is typically 20 to 30% too narrow, by our tests.", "With spin–orbit coupling a gap in r²SCAN is usually too narrow, so it needn't be nearer the real one than the gap without."], "structure": {"cell": {"a": 5.202, "c": 9.664}, "sites": [["Ba", "2a", 0, 0, 0], ["Re", "2c", "1/3", "2/3", 0.25], ["H", "6h", 0.1493, 0.2986, 0.25], ["H", "12k", 0.4672, 0.9344, 0.1262]], "relaxed_in": "r²SCAN", "starting_structure": "a calculated one from the Materials Project", "slab": {"atoms": 198, "thickness_A": 15.9, "surface_cell": {"a": 9.01, "b": 14.2, "gamma": 90.0}}}, "values": {"surface_energy_J_per_m2": 0.37, "ionisation_energy_eV": 6.92, "electron_affinity_eV": 2.59, "ionisation_energy_hse06_eV": 7.36, "electron_affinity_hse06_eV": 2.34, "gap_at_face_eV": 4.32, "tensile_surface_stress_averaged_over_directions_N_per_m": 0.4, "outer_atoms_move_out_from_slab_middle_A": {"H": -0.01}}, "ground_state": {"method": "r²SCAN", "program": "dft", "energy_above_hull_meV_per_atom": 0, "magnetic_order": "none"}, "notes_on_the_results": {"notes": ["The values leave out spin–orbit coupling, which takes the crystal's gap from 4.32 to 4.07 eV, and can move both band edges."]}, "run_times": {"this_property": ["The learned potential PET-OMat, first guess at the structure, which DFT may not use (22 atoms): 9 s on 4 vCPUs (AMD EPYC).", "The learned potential PET-OMat, screening and relaxations of candidate slabs, 5 runs: from 7 s (at most 128 atoms) to 5.0 min (at most 128 atoms, 9 faces) on 16 vCPUs, summing to 14 min.", "r²SCAN relaxation in a fixed cell, 6 runs (cell with vacuum): from 37 s (110 atoms, 8 k-points, 5 steps) to 2.0 min (198 atoms, 4 k-points, 6 steps) on 16 vCPUs (Intel Xeon), summing to 7.3 min.", "r²SCAN single point, 10 runs: from 6 s (66 atoms, 6 k-points, cell with vacuum) to 81 s (198 atoms, 6 k-points, cell with vacuum) on 16 vCPUs, summing to 5.5 min.", "r²SCAN single point, 2 runs (22 atoms): 9 s (64 k-points) and 11 s (72 k-points) on 4 vCPUs (Intel Xeon).", "r²SCAN single point with band energies, 3 runs (cell with vacuum): from 21 s (110 atoms, 12 k-points, bands at 18 k-points) to 3.6 min (198 atoms, 6 k-points, bands at 12 k-points) on 16 vCPUs, summing to 4.5 min.", "r²SCAN single point with band energies, 2 runs (22 atoms, bands at 1 k-point): 6 s (32 k-points) and 6 s (48 k-points) on 4 vCPUs (Intel Xeon).", "HSE06 single point with band energies (22 atoms, 32 k-points, bands at 1 k-point): 14 s on 16 vCPUs (AMD EPYC).", "HSE06 single point, 3 runs (cell with vacuum): from 62 s (66 atoms, 6 k-points) to 2.7 min (132 atoms, 2 k-points) on 16 vCPUs (Intel Xeon), summing to 5.0 min.", "Together these used 9.8 vCPU-hours.", "These runs were for 3 cuts of its faces together."]}}